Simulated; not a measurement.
{"formula": "Sn(SeO3)2", "space_group": "P2_1/c", "property": "point defect", "of": {"defect": "Nb on Sn's site"}, "method": {"name": "r²SCAN supercell at one k-point, searched from several starting structures in PBEsol, corrected for its size, and set against HSE06's band edges", "program": "VASP 6.6.1, with our DFT code for the band edges and the permittivity, and pydefect 0.10.1 for the correction", "known_error": "Twenty donors' levels were 0.15 eV from measured ones on average, but the seven deeper than 0.1 eV were 0.4 off and the worst 1.4; formation energies were 0.5 eV off for Schottky and Frenkel pairs, nearly all in halides, and a like calculation of neutral oxygen vacancies was 0.8 eV off."}, "notes": ["Charges from +1 to −3 were calculated, in a supercell of 54 atoms whose images lie 9.6 Å apart. There, at one mean-value k-point, away from Γ, VASP relaxed 18 defect structures with PBEsol, and then, with r²SCAN, the best at each charge that the defect held. A relaxation stops, often at its first step in the second functional, once it is predicted to gain under 4 meV more in the first or 8 meV in the second, and that gain is counted. One that runs out of steps may have up to 50 meV left. The size correction (after Kumagai and Oba) uses a static permittivity of 5.3 to 12.5 by axis.", "Each charge's spin was chosen at a k-point that splits degenerate levels, and in PBEsol unless another came close there, so a higher one may be the true one. Only the nearest neighbours are listed, so longer bonds may be left out.", "The remaining notes are on the crystal's structure and ground state.", "The gap in r²SCAN is typically 20 to 30% too narrow, by our tests."], "caution": "Some of these results are doubtful; see the notes after them.", "structure": {"cell": {"a": 4.811, "b": 8.594, "c": 7.036, "beta": 111.43}, "sites": [["Sn", "2a", 0, 0, 0], ["Se", "4e", 0.3616, 0.1509, 0.6883], ["O", "4e", 0.0827, 0.0646, 0.7433], ["O", "4e", 0.2782, 0.1567, 0.1984], ["O", "4e", 0.3493, 0.6538, 0.5794]], "relaxed_in": "r²SCAN", "starting_structure": "a calculated one from the Materials Project"}, "values": {"stable_charges": null, "transition_levels": null}, "ground_state": {"method": "r²SCAN", "program": "our DFT code", "energy_above_hull_meV_per_atom": 0, "magnetic_order": "none"}, "notes_on_the_results": {"notes": ["The band edges are HSE06's, by our DFT code, 5.0 eV apart. Aligned by the mean electrostatic potential, HSE06's valence-band top lies 0.61 eV below r²SCAN's, and its conduction-band bottom 0.33 eV above r²SCAN's, whose gap is 4.01 eV with the supercell's settings. These values leave out spin–orbit coupling, which hardly changes the ground state's gap. Unless it is said below, a deep level stays put while those edges move, so its depth changes by that edge's shift.", "The defect's levels aren't settled, since at a charge of −3 the whole cell rearranged. Started from the same rearrangement, the perfect supercell gains nothing that matters in PBEsol, so the rearrangement is the defect's own, and reaches too far for this cell.", "The study goes on without counting those runs of the defect, so none of the numbers below is settled. That leaves no calculated state at a charge of −3, though one there may be stable. It may lie far lower, so any formation energy below may be far too high, and any charge beyond those that were calculated is a guess. As the Fermi level rises through the gap, the defect's charge goes from +1 to 0, then −1, then −2. (+1/0) lies 3.30 eV above the valence-band top and 1.65 eV below the conduction-band bottom. (0/−1) lies 3.66 eV above the valence-band top and 1.29 eV below the conduction-band bottom. (−1/−2) lies 4.68 eV above the valence-band top and 0.27 eV below the conduction-band bottom. A missing state could only deepen the donor level.", "At a charge of +1, it has 6 O at 1.97 to 2.01 Å, where Sn had 6 O at 2.05 Å. At a charge of 0, with one unpaired electron and 85% of the atoms' spin on one Nb, it has 6 O at 2.04 to 2.06 Å, where Sn had 6 O at 2.05 Å. At a charge of −1, it has 5 O at 1.76 to 2.07 Å, where Sn had 6 O at 2.05 Å (of which 1 O is now 2.27 Å away), and lies 0.3 Å off the site, and one Se atom has moved 0.9 Å away from the defect's site. At a charge of −2, with one unpaired electron and 85% of the atoms' spin on one Nb, it has 5 O at 1.77 to 2.15 Å, where Sn had 6 O at 2.05 Å (of which 1 O is now 2.33 Å away), and lies 0.4 Å off the site, and one Se atom has moved 0.8 Å away from the defect's site.", "Formation energy, not settled: 0.67 eV with the Fermi level in mid-gap (−1.80 eV at the valence-band top and −0.07 eV at the conduction-band bottom), under the conditions of growth that favour the defect most, with chemical potentials, counted from the elements at 0 K, of −7.34 eV for Nb and −3.58 eV for Sn, in equilibrium with elemental Se, solid Nb₂O₅ from the Materials Project and solid Nb₂O₂(Se₂O₅)(SeO₃)₂ from the Materials Project. Where the energy is below zero, the defect would form until it had moved the Fermi level.", "At a charge of 0 the defect can capture a hole from the valence-band top, which frees 3.30 eV. Its luminescence isn't settled, since its levels aren't, so these numbers are only for information. The atoms then move, by 2.0 amu^½ Å in mass-weighted distance, and give 0.74 eV to phonons, so the emission peaks at 2.56 eV. Of that relaxation, 0.37 eV is the correction for the cell's size, mostly for the ions' polarisation beyond it. The motion and its forces are only those within the cell. By the forces that set off that motion, the phonons' mean energy is 92 meV, and so the Huang–Rhys factor is 8.0. That makes the band 0.61 eV wide at half its height in the cold, and 0.63 eV at 300 K. The two states' parabolas cross 2.2 eV up, which is the classical barrier to capture without light. Any error in HSE06's gap passes into these energies.", "At a charge of −3 at least one starting structure didn't settle, or rearranged the whole cell, and is left out. Where Nb has a partly filled d or f shell, its levels are less sure, since r²SCAN misplaces such a shell. That near the conduction-band bottom, and at so high a charge, (−1/−2) may not lie in the gap at all, given the error of the correction for the cell's size.", "These further numbers aren't settled. A state at a charge of −3 isn't counted, since the whole cell rearranged. If it is counted, then by r²SCAN's own states, at +1, 0, −1, −2 and −3, (−1/−3) lies 0.43 eV below the conduction-band bottom.", "Another form of this crystal is 3 meV per atom lower, so this one may be unstable to a distortion that this supercell can't hold."]}, "run_times": {"this_property": ["Our DFT code, r²SCAN single point (18 atoms, 40 k-points): 13 s on 4 vCPUs (AMD EPYC).", "Our DFT code, HSE06 single point with band energies (18 atoms, 24 k-points, bands at 2 k-points): 61 s on 16 vCPUs (AMD EPYC).", "Our DFT code, r²SCAN single point with band energies (18 atoms, 72 k-points, bands at 4 k-points): 25 s on 4 vCPUs (AMD EPYC).", "Our DFT code, r²SCAN DFPT Γ-point phonons, permittivity and Born charges with their ground state (18 atoms, 40 k-points, further k-points of its own for the field's response): 45 s on 16 vCPUs (AMD EPYC).", "pydefect, finite-size charge corrections, 22 runs: 2 to 3 s each on 4 vCPUs, summing to 45 s.", "Its runs, timed or not, include those on the perfect crystal, and any on an element, but not those behind its hull of competing phases."]}}